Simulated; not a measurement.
{"formula": "Na3TaF8", "space_group": "C2/c", "property": "band gap", "method": {"name": "HSE06, without phonons or spin–orbit coupling, but for the values that name the coupling", "program": "dft", "known_error": "We have no test on such crystals, and in our tests on other compounds of early transition metals HSE06 was usually wider than the measured gap, mostly an edge of absorption, by 0.4 to 1.0 eV."}, "notes": ["The change that spin–orbit coupling makes to the gap is from HSE06 made self-consistent with it.", "Coordinates of k are in the reciprocal axes of the conventional cell."], "caution": "The crystal's structure or ground state is in some doubt; see the notes after the results.", "values": {"band_gap_eV": 7.25, "gap_type": "indirect", "valence_top_at": "Γ", "conduction_bottom_at": "zone-boundary point k = (1, 0, 0)", "least_direct_gap_eV": 7.3, "least_direct_gap_at": "zone-boundary point k = (1, 0, 0)", "band_gap_with_spin_orbit_eV": 7.25, "least_direct_gap_with_spin_orbit_eV": 7.29}, "structure": {"cell": {"a": 11.506, "b": 5.336, "c": 11.084, "beta": 120.81}, "sites": [["Na", "4c", 0.25, 0.25, 0], ["Na", "8f", 0.1352, 0.2421, 0.6008], ["Ta", "4e", 0, 0.3164, 0.25], ["F", "8f", 0.0575, 0.4614, 0.9174], ["F", "8f", 0.062, 0.1276, 0.1387], ["F", "8f", 0.1563, 0.1102, 0.3909], ["F", "8f", 0.1676, 0.487, 0.7858]], "relaxed_in": "r²SCAN", "starting_structure": "a measured one from the Crystallography Open Database"}, "ground_state": {"method": "r²SCAN", "program": "dft", "energy_above_hull_meV_per_atom": 0, "band_gap_eV": 5.65, "band_gap_with_spin_orbit_eV": 5.64, "magnetic_order": "none"}, "notes_on_the_results": {"notes": ["The remaining notes are on the crystal's structure and ground state.", "Learned potentials relaxed some other structures of this formula and put them higher, and DFT didn't calculate them, so one may still be lower."]}, "run_times": {"this_property": ["HSE06 single point with band energies, 2 runs (24 atoms): 17 s (12 k-points, bands at 1 k-point) and 24 s (24 k-points, bands at 3 k-points) on 16 vCPUs (AMD EPYC).", "HSE06+SOC single point with band energies (24 atoms, 12 k-points, bands at 1 k-point): 1.9 min on 32 vCPUs (AMD EPYC).", "Together these used 72 vCPU-minutes."]}}